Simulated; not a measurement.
{"reaction": "[Sb(OH)₆]⁻ + H₃PO₄ ⇌ [Sb(H₂PO₄)(OH)₅]⁻ + H₂O", "what": "Exchange of hydroxide, oxide or water for H₃PO₄, to give Sb(V) with 1 × phosphate, at a net charge of −1", "ligand": {"name": "phosphate", "as_a_neutral_molecule": "H₃PO₄", "SMILES_without_its_movable_protons,_and_with_its_donors_numbered": "[O-:1]P([O-:2])([O-:3])=[O:4]"}, "about": "An equilibrium in water at 25 °C and infinite dilution, of the sort that decides what wet etches, cleans and polishes dissolve and keep in solution. A complex here has one central atom, and is given in its lowest form found, with whatever number of bound waters that has. Ions and ligands are crossed to fill series, so many of these species would really precipitate, polymerise or react further, or form too slowly to be seen, and none of that is considered.", "series": ["Exchange of hydroxide, oxide or water for H₃PO₄, to give M(V) with 1 × phosphate, at a net charge of −1", "Exchange of hydroxide, oxide or water for L, with a charge of 0, to give Sb(V) with 1 × L, at a net charge of −1", "Exchange of hydroxide, oxide or water for H₃PO₄, to give Sb(V) with n × phosphate, at a net charge of −1", "Exchange of hydroxide, oxide or water for H₃PO₄, to give Sb(V) with 1 × phosphate, at a net charge of q"], "method": {"solvent": "There are two models of the water, both inside a continuum. The fuller one gives each solute 12 explicit outer waters, beyond any that are bound to its centre. The other has no outer waters. The continuum has no hydrogen bonds, and hydrates small or highly charged ions too weakly, so without outer waters a reaction that neutralises charge is often too favourable by many powers of ten.", "structures": "The learned potential OrbMol-v2, with a cheap continuum and corrections from DFT, searched the number of bound waters, the donors, the protons' places, the shape and the conformation. The lowest forms were then relaxed in B3LYP-D4 by PySCF, in C-PCM water with SMD's radii, with def2-SVP on H to F, def2-TZVP on heavier atoms (less the main groups' f functions), and diffuse functions on N, chalcogens and halogens. They were ranked by their free energy in ωB97M-V, the main method, less 8 kJ/mol for each bound water, which is our estimate of its gain from outer waters. The lowest was given outer waters, as were any close second and any likely form with one or two more bound waters, which may last only among outer ones. The lowest of those was then taken, by that method and the potential's vibrations, or by DFT's own where those were in doubt. It's used in every method. The model with no outer waters uses the form from which that cluster was begun, which needn't be its own lowest. Except under its clusters, a species is described below as it is with no outer waters.", "outer_waters": "The learned potential searched about 250 arrangements of the outer waters on that form, and B3LYP-D4 relaxed the whole of the likeliest cluster in which the solute keeps its protons and ligands. Its vibrations are from one-sided differences of DFT's forces, less the potential's estimate of their anharmonic error. A solute X has the chemical potential of X(H₂O)₁₂, less that of (H₂O)₁₂ at a twelfth of the liquid's concentration. One minimum so stands for the liquid's many arrangements. Bound waters may come off as it relaxes, which leaves more than 12 outer ones, and those further ones are subtracted at water's own chemical potential. The solute's conformation isn't searched again among the waters, so it may keep an inner hydrogen bond that they would really open. A free ligand, or an ion with only water's ligands, usually has the mean of two or three independent searches. Any CCSD(T) value with outer waters is ωB97M-V's, plus what CCSD(T) changes in the reaction without them, in which each proton is for this counted as H₃O⁺ less H₂O. There is none if a species has another form among the waters.", "free_energies": "All methods share the terms for nuclear motion: a rigid rotor with B3LYP-D4's unscaled harmonic vibrations, from differences of its forces, with Grimme's free-rotor entropy for modes under about 100 cm⁻¹. Small imaginary wavenumbers, which waters' nearly free turns often give, count as real. The terms include the spin's multiplicity and the symmetry number, which for a complex and its clusters is that of its donors on the nearest ideal polyhedron, halved if it's chiral and its ligand isn't. A linear complex has the whole molecule's, if that is larger. Other forms, conformers and orbital degeneracy aren't counted. Solutes are at 1 mol/L, and water is the pure liquid.", "energies": "Final energies are single points by PySCF, in the def2-TZVPD basis with density fitting, in SMD's continuum of water at 25 °C, with SMD18's radii for Br and I and at least 2 Å for each metal. Elements past Kr have def2's scalar-relativistic core potentials, and there is no other relativity, no spin–orbit coupling and no counterpoise correction. The second continuum is C-PCM, with 1.2 times the van der Waals radii (1.32 Å for H, and at least 2.4 Å for metals) and no surface tensions. The values in a vacuum are on the same structures. There most ions with two or more negative charges don't bind their last electrons, which only the basis holds in. CCSD(T) is a composite estimate of its basis limit in a vacuum, with ωB97M-V's solvation energy added: Hartree–Fock in quadruple zeta, MP2's correlation extrapolated from triple and quadruple zeta (both by PySCF), and Psi4's DLPNO-CCSD(T) less its local MP2 in triple zeta, with its normal cut-offs, but for a tight one on pairs and looser ones on triples. The bases are jun-cc-pV(n+d)Z for H, B to F and Al to Cl, cc-pwCVnZ for the d block, and aug-cc-pwCVnZ less its highest diffuse shell for the heavier p block, with core potentials from Cu on. The d block's outer cores and the heavier p block's d shells are correlated, and other cores are frozen. On 14 small reactions of ours, the local approximation was 0.014 eV (0.6% of their mean size) from canonical CCSD(T) on average, and at most 0.04 eV (3%), and bound every complex a little too weakly.", "water": "With outer waters, a water molecule's chemical potential is the step from (H₂O)₁₂ to (H₂O)₁₃, by the means of about 16 searches of each. Without them, it's that of one molecule in the continuum, at 55.34 mol/L.", "properties": "Charges, spins and Wiberg's bond orders are of ωB97M-V's orbitals in SMD, in intrinsic atomic orbitals that are built on the free atoms' Hartree–Fock orbitals. The frontier levels are that calculation's too, where the lowest empty one is often a diffuse state, and the dipole is about the centre of mass.", "tests": "Of 464 species that were searched again with twice the starts, 13 came out over 14 kJ/mol lower with outer waters, which is 2.5 powers of ten in a constant, and 13 as much higher. The largest fall was 25 kJ/mol. Of 925 searches of outer waters on ions that had several, 1 ended over 25 kJ/mol above their middle one, or the lower of two. Such a stray is left out, but wouldn't be noticed in a complex with a ligand, which nearly always has only one. In 189 reactions with no outer waters, ωB97M-V/def2-QZVPPD was 2.9 kJ/mol from the main method on average (4.2% of their free energies' mean size). In 189 reactions with no outer waters, ωB97M-V by Psi4 was 0.9 kJ/mol from the main method on average (1.3% of their free energies' mean size).", "runs": "The runs below include those on rival forms, whose warnings needn't apply to the forms that are used."}, "results": [{"model": "with 12 outer waters", "equation": "[Sb(OH)₆]⁻ + H₃PO₄ ⇌ [Sb(H₂PO₄)(OH)₅]⁻ + H₂O", "known_error": "We found too few measured constants of this sort to check it. As a rough guide, this is the check of our binding constants. Against 553 binding constants that were measured, or follow from measured constants, ωB97M-V's values with 12 outer waters were 2.5 powers of ten off on average (50% of their mean size), with a mean error of +1.8.", "scatter": "Independent searches of one solute's outer waters scatter by about 6 kJ/mol, which here is a standard deviation of about 1.3 in the value.", "log₁₀ K of exchange": {"ωB97M-V": 1.7, "PBE0-D3(BJ)": 0.8, "r²SCAN-D4": -0.9, "CCSD(T)": 2.0}, "agreement": "The 4 methods differ in sign, and span 2.9, or 171% of ωB97M-V's value. They share the structures and the model of the water, whose errors aren't in that spread."}, {"model": "with no outer waters", "equation": "[Sb(OH)₆]⁻ + H₃PO₄ ⇌ [Sb(H₂PO₄)(OH)₅]⁻ + H₂O", "known_error": "We found too few measured constants of this sort to check it. As a rough guide, this is the check of our binding constants. Against 553 binding constants that were measured, or follow from measured constants, ωB97M-V's values with no outer waters were 9.3 powers of ten off on average (185% of their mean size), with a mean error of +9.3.", "log₁₀ K of exchange": {"ωB97M-V": 7.7, "PBE0-D3(BJ)": 8.7, "r²SCAN-D4": 8.1, "LC-ωPBE-D3(BJ)": 8.5, "CCSD(T)": 8.0}, "agreement": "The 5 methods agree in sign, and span 1.0, or 13% of ωB97M-V's value. They share the structures and the model of the water, whose errors aren't in that spread.", "in_another_continuum": {"ωB97M-V in C-PCM": 8.8}}], "free_energy's_parts_kJ_per_mol": {"ωB97M-V energy in a vacuum": -114.7, "ωB97M-V SMD solvation": 44.7, "B3LYP-D4 nuclear motion, with spin and symmetry": 26.2, "total with no outer waters": -43.8, "ωB97M-V change to the model with outer waters": 33.9, "total with 12 outer waters": -9.9}, "species": [{"species": "[Sb(OH)₆]⁻", "spin": "singlet", "coordination_number": 6, "shape": "octahedral", "bonds_to_the_centre": [{"donor": "OH", "B3LYP-D4_lengths_Å": [2.013, 2.02, 2.02, 2.02, 2.021, 2.027], "ωB97M-V_bond_orders": [0.57, 0.56, 0.56, 0.56, 0.56, 0.56]}], "ωB97M-V_charges_e": {"Sb": 2.39, "OH, on average": -0.56}, "most_positive_proton": {"on": "O", "ωB97M-V_charge_e": 0.393, "B3LYP-D4_bond_length_Å": 0.97}, "ωB97M-V_levels_eV": {"highest filled": -10.612, "lowest empty": 0.404}, "ωB97M-V_dipole_D": 3.66, "ωB97M-V_SMD_solvation_energy_kJ_per_mol": -309.4, "CCSD_T1_diagnostic": 0.0146, "B3LYP-D4_zero_point_energy_kJ_per_mol": 206.2, "B3LYP-D4_symmetric_stretch_of_the_bonds_to_the_centre_cm⁻¹": 555, "symmetry_number": 24, "searched": {"relaxations by the learned potential": 264, "constitutions ranked by DFT": 6, "forms that DFT began to relax": 5}, "its_clusters_with_outer_waters": [{"hydrogen_bonds_given_to_the_outer_waters": 6, "hydrogen_bonds_taken_from_them": 9, "ωB97M-V_charge_on_them_e": -0.35, "B3LYP-D4_bonds_to_the_centre_Å": {"OH": [2.006, 2.013, 2.022, 2.024, 2.035, 2.04]}, "ωB97M-V_chemical_potential_less_that_with_no_outer_waters_kJ_per_mol": 4.0}, {"hydrogen_bonds_given_to_the_outer_waters": 6, "hydrogen_bonds_taken_from_them": 9, "ωB97M-V_charge_on_them_e": -0.33, "B3LYP-D4_bonds_to_the_centre_Å": {"OH": [2.011, 2.015, 2.018, 2.019, 2.023, 2.037]}, "ωB97M-V_chemical_potential_less_that_with_no_outer_waters_kJ_per_mol": 5.3}, {"hydrogen_bonds_given_to_the_outer_waters": 6, "hydrogen_bonds_taken_from_them": 8, "ωB97M-V_charge_on_them_e": -0.3, "B3LYP-D4_bonds_to_the_centre_Å": {"OH": [2.009, 2.017, 2.018, 2.019, 2.029, 2.043]}, "ωB97M-V_chemical_potential_less_that_with_no_outer_waters_kJ_per_mol": 5.3}]}, {"species": "H₃PO₄", "spin": "singlet", "the_ligands'_movable_protons_are_on": {"phosphoryl O": 3}, "most_positive_proton": {"on": "O", "ωB97M-V_charge_e": 0.447, "B3LYP-D4_bond_length_Å": 0.974}, "ωB97M-V_most_negative_donor's_charge_e": -1.07, "ωB97M-V_levels_eV": {"highest filled": -11.411, "lowest empty": 0.732}, "ωB97M-V_dipole_D": 5.22, "ωB97M-V_SMD_solvation_energy_kJ_per_mol": -77.8, "CCSD_T1_diagnostic": 0.0125, "B3LYP-D4_zero_point_energy_kJ_per_mol": 125.3, "symmetry_number": 1, "searched": {"relaxations by the learned potential": 176, "constitutions ranked by DFT": 1, "forms that DFT began to relax": 5}, "its_clusters_with_outer_waters": [{"hydrogen_bonds_given_to_the_outer_waters": 3, "hydrogen_bonds_taken_from_them": 3, "ωB97M-V_charge_on_them_e": 0.23, "ωB97M-V_chemical_potential_less_that_with_no_outer_waters_kJ_per_mol": -22.8}, {"hydrogen_bonds_given_to_the_outer_waters": 3, "hydrogen_bonds_taken_from_them": 5, "ωB97M-V_charge_on_them_e": 0.2, "ωB97M-V_chemical_potential_less_that_with_no_outer_waters_kJ_per_mol": -31.6}, {"hydrogen_bonds_given_to_the_outer_waters": 3, "hydrogen_bonds_taken_from_them": 4, "ωB97M-V_charge_on_them_e": 0.23, "ωB97M-V_chemical_potential_less_that_with_no_outer_waters_kJ_per_mol": -32.0}]}, {"species": "[Sb(H₂PO₄)(OH)₅]⁻", "spin": "singlet", "coordination_number": 6, "shape": "octahedral", "opposite_each_other": ["OH and OH", "OH and OH", "OH and phosphoryl O of H₂PO₄"], "bonds_to_the_centre": [{"donor": "phosphoryl O of H₂PO₄", "B3LYP-D4_lengths_Å": [2.08], "ωB97M-V_bond_orders": [0.44]}, {"donor": "OH", "B3LYP-D4_lengths_Å": [1.988, 1.993, 1.998, 2.029, 2.038], "ωB97M-V_bond_orders": [0.61, 0.61, 0.6, 0.55, 0.54]}], "ωB97M-V_charges_e": {"Sb": 2.4, "H₂PO₄": -0.86, "OH, on average": -0.51}, "the_ligands'_movable_protons_are_on": {"phosphoryl O": 2}, "most_positive_proton": {"on": "O", "ωB97M-V_charge_e": 0.406, "B3LYP-D4_bond_length_Å": 0.972}, "ωB97M-V_levels_eV": {"highest filled": -10.864, "lowest empty": 0.229}, "ωB97M-V_dipole_D": 15.08, "ωB97M-V_SMD_solvation_energy_kJ_per_mol": -311.7, "CCSD_T1_diagnostic": 0.0144, "B3LYP-D4_zero_point_energy_kJ_per_mol": 277.9, "symmetry_number": 4, "searched": {"relaxations by the learned potential": 220, "constitutions ranked by DFT": 18, "forms that DFT began to relax": 9}, "B3LYP-D4_harmonic_wavenumbers_cm⁻¹": "37 113 119 140 153 181 196 209 218 229 231 238 252 262 270 297 306 340 377 381 476 487 489 516 543 558 566 578 788 812 856 903 919 929 932 934 954 981 1201 1255 1313 3029 3070 3757 3765 3765 3766 3769", "B3LYP-D4_atoms_Å": "Sb 0.000 0.000 0.000; O 1.870 0.759 -0.504; P 3.220 0.594 0.251; O 4.384 1.257 -0.375; O 3.461 -0.970 0.382; O 2.977 1.152 1.719; O -0.264 -0.503 -1.911; O 0.959 -1.773 0.299; O -0.616 1.842 -0.426; O -1.772 -0.671 0.634; O 0.410 0.569 1.904; H 2.581 -1.458 0.413; H 0.014 -1.424 -2.045; H 0.619 -2.212 1.097; H -1.573 1.905 -0.269; H -2.229 -1.132 -0.089; H 0.225 -0.160 2.520; H 2.026 0.980 1.997", "its_clusters_with_outer_waters": [{"hydrogen_bonds_given_to_the_outer_waters": 5, "hydrogen_bonds_taken_from_them": 8, "ωB97M-V_charge_on_them_e": -0.19, "B3LYP-D4_bonds_to_the_centre_Å": {"phosphoryl O of H₂PO₄": [2.087], "OH": [1.979, 1.991, 2.004, 2.037, 2.04]}, "ωB97M-V_chemical_potential_less_that_with_no_outer_waters_kJ_per_mol": 1.0}], "the_first_cluster's_B3LYP-D4_atoms_Å": "Sb 0.000 0.000 0.000; O 2.004 0.531 -0.239; P 3.192 0.209 0.700; O 4.510 0.695 0.213; O 3.222 -1.363 0.881; O 2.845 0.846 2.110; O -0.038 -0.432 -1.931; O 0.689 -1.869 0.438; O -0.327 1.935 -0.337; O -1.937 -0.451 0.246; O 0.188 0.425 1.983; H 2.298 -1.742 0.743; H 0.786 -0.904 -2.237; H 0.369 -2.141 1.333; H -1.245 2.170 -0.077; H -2.280 -0.861 -0.588; H 0.012 -0.384 2.512; H 1.860 0.772 2.280; O -2.538 -2.832 1.545; H -2.398 -1.935 1.161; H -2.292 -3.426 0.803; O -1.810 -4.201 -0.832; H -0.841 -4.248 -1.017; H -2.176 -5.050 -1.122; O -0.336 -2.193 2.967; H -1.179 -2.575 2.610; H 0.023 -2.835 3.597; O -2.448 -1.790 -2.147; H -1.553 -1.410 -2.295; H -2.276 -2.679 -1.764; O 2.067 -1.835 -2.868; H 2.963 -1.515 -2.600; H 1.894 -2.655 -2.363; O 0.912 -3.905 -1.267; H 1.474 -4.581 -0.859; H 0.858 -3.167 -0.602; O 4.587 -0.833 -2.321; H 5.168 -1.559 -1.990; H 4.588 -0.190 -1.586; O -2.996 2.109 0.713; H -2.852 1.148 0.572; H -2.578 2.273 1.589; O -1.477 2.313 3.058; H -0.833 1.664 2.681; H -0.988 3.148 3.107; O 0.509 2.847 -2.784; H 0.522 2.061 -3.349; H 0.191 2.510 -1.912; O 6.775 -0.791 0.708; H 6.753 -1.072 1.635; H 5.968 -0.234 0.591; O 6.286 -2.716 -1.181; H 6.496 -2.107 -0.429; H 5.789 -3.446 -0.782"}], "run_times": ["a search by a learned potential (OrbMol-v2, with a cheap continuum), with single points by B3LYP-D4 in C-PCM water in PySCF, 3 runs (3 to 13 atoms): 18 to 80 s each on 8 vCPUs (AMD EPYC).", "relaxation of the likeliest forms by B3LYP-D4 in C-PCM water, in PySCF, 2 runs (13 to 18 atoms): 206 to 741 s each on 8 vCPUs (AMD EPYC).", "a search by a learned potential (OrbMol-v2, with a cheap continuum), with single points and forces by B3LYP-D4 in C-PCM water in PySCF (13 atoms): 68 s on 8 vCPUs (Intel Xeon).", "relaxation of the likeliest forms by B3LYP-D4 in C-PCM water, in PySCF, 2 runs (3 to 8 atoms): 17 to 136 s each on 4 vCPUs (AMD EPYC).", "vibrations by B3LYP-D4 in C-PCM water, in PySCF, 2 runs (3 to 8 atoms): 5 to 113 s each on 4 vCPUs (AMD EPYC).", "def2-TZVPD single points in PySCF, in four functionals in SMD water, and in ωB97M-V also in C-PCM and a vacuum, 13 runs (3 to 18 atoms): 11 to 634 s each on 4 vCPUs (AMD EPYC, Intel Xeon).", "vibrations by B3LYP-D4 in C-PCM water, in PySCF, 2 runs (13 to 18 atoms): 135 to 413 s each on 16 vCPUs (Intel Xeon).", "a search of outer waters by a learned potential (OrbMol-v2, with a cheap continuum), 7 runs (44 to 54 atoms): 655 to 977 s each on 32 vCPUs (AMD EPYC).", "relaxation with outer waters by B3LYP-D4 in C-PCM water, in PySCF, 7 runs (44 to 54 atoms): 474 to 961 s each on 16 vCPUs (AMD EPYC, Intel Xeon).", "vibrations with outer waters by B3LYP-D4 in C-PCM water, in PySCF, 12 runs (44 to 54 atoms): 1,158 to 2,217 s each on 32 vCPUs (AMD EPYC, Intel Xeon).", "def2-TZVPD single points in PySCF, in three functionals in SMD water, 6 runs (44 to 49 atoms): 518 to 889 s each on 16 vCPUs (AMD EPYC, Intel Xeon).", "a search by a learned potential (OrbMol-v2, with a cheap continuum), with single points and forces by B3LYP-D4 in C-PCM water in PySCF (18 atoms): 408 s on 16 vCPUs (Intel Xeon).", "def2-TZVPD single points in PySCF, in three functionals in SMD water (54 atoms): 690 s on 32 vCPUs (AMD EPYC)."]}